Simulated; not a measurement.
{"formula": "YGaO3", "space_group": "Pnma", "property": "core-level shift in X-ray photoemission", "of": {"line": "Y 3d", "reference": "yttrium, in space group 194"}, "method": {"name": "r²SCAN without spin–orbit coupling, with a core electron taken out of one atom in a supercell of 80 atoms, and the valence electrons relaxed (ΔSCF). Our own script subtracts the reference crystal's result", "program": "VASP 6.6.1, with our DFT code and pydefect 0.10.1 for a charged supercell's images", "known_error": "In our tests on 16 lines of oxides with a gap, 11 shifts were 0.4 to 1.5 eV above the measured ones, by 1.1 on average, and the others, which were Ti's and those of the narrow-gap Bi₂O₂Se, were up to 0.8 below them."}, "notes": ["The hole leaves the supercell charged. The screening part includes a correction of +0.52 eV for its periodic images, with the electrons' permittivity of 4.1 to 4.2 that our DFT code gives in r²SCAN.", "Counted from the valence band's top, as the known error's measurements of such crystals are too, a shift tells as much of that top as of the atom's charge. Counted from the Fermi level, as most spectra are, the line would lie higher by up to that top's real distance from the conduction band. The top is r²SCAN's, whose error differs between kinds of state, so a small shift between two crystals with unlike tops may be the functional's.", "A positive shift is a higher binding energy than the reference's. The initial-state part is from the level's depth in the ground state, and the screening part is positive where the hole is screened less well than in the reference. Satellites, vibrations and surfaces are left out.", "The level's depth is from the crystal's own cell, and the screening part from two runs of the supercell with the same settings, with the hole and without. There the hole's atom is a species of its own, and the others may have softer PAW files.", "The reference was calculated at its measured structure.", "The remaining notes are on the crystal's structure and ground state.", "The gap in r²SCAN is typically 20 to 30% too narrow, by our tests."], "structure": {"cell": {"a": 5.535, "b": 7.547, "c": 5.256}, "sites": [["Y", "4c", 0.0671, 0.25, 0.4821], ["Ga", "4a", 0, 0, 0], ["O", "4c", 0.4651, 0.25, 0.6057], ["O", "8d", 0.197, 0.5543, 0.6952]], "relaxed_in": "r²SCAN", "starting_structure": "a calculated one from the Materials Cloud three-dimensional crystals database, as copied in the data set Massive Atomic Diversity"}, "values": {"binding_energy_from_the_valence_band_top_eV": 154.87, "binding_energy_shift_eV": -0.93, "initial_state_part_eV": -3.27, "screening_part_eV": 2.34, "counted_from": "the valence band's top", "reference_counted_from": "the Fermi level"}, "ground_state": {"method": "r²SCAN", "program": "our DFT code", "energy_above_hull_meV_per_atom": 31, "magnetic_order": "none"}, "run_times": {"this_property": ["Our DFT code, r²SCAN DFPT permittivity and Born charges with their ground state (20 atoms, 54 k-points, 96-point k-mesh for the field's response in a reduced basis): 1.7 min on 16 vCPUs (AMD EPYC).", "pydefect, image-charge correction: 2 s on 4 vCPUs (AMD EPYC).", "Its runs, timed or not, include those on its reference."]}}